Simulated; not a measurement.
{"formula": "Li6PS5I", "space_group": "Cc", "property": "dielectric response", "method": {"name": "r²SCAN perturbation theory, at 0 K", "program": "dft", "known_error": "In our tests against measurements, in r²SCAN, electronic permittivities of main-group and closed-shell compounds were typically 4% too high (65 crystals), and static ones under 20 were 4% off (85, mostly measured at room temperature)."}, "notes": ["The indices and the reflectance, at normal incidence, hold well below the gap and above the vibrations, and the polarisability is by Clausius and Mossotti's relation. A single permittivity is a mean over directions, and the single index and the reflectance follow from the mean electronic permittivity. The principal indices are listed lowest first, and the birefringence is their spread.", "Tensors have x along a and y in the plane of a and b, and a Born tensor is that of the atom at its site's listed position, with a row for each direction of the field. An element's sites are numbered in the structure's order.", "The listed frequencies are harmonic, at Γ and transverse, with each degenerate set given once. Stability away from Γ wasn't calculated.", "The static permittivity is for a cell that keeps its shape, so it leaves out any part from a piezoelectric strain.", "The values leave out spin–orbit coupling.", "The remaining notes are on the crystal's structure and ground state.", "The gap in r²SCAN is typically 20 to 30% too narrow, by our tests."], "caution": "The crystal's structure or ground state is in some doubt; see the notes after the results.", "values": {"static_permittivity": 7.64, "electronic_permittivity": 3.77, "ionic_permittivity": 3.87, "refractive_index": 1.94, "principal_refractive_indices": [1.932, 1.948, 1.949], "birefringence": 0.017, "reflectance_below_the_gap": 0.103, "electronic_polarisability_Å3_per_formula_unit": 30.0, "static_permittivity_tensor": [[7.4, 0, -0.52], [0, 8.05, 0], [-0.52, 0, 7.47]], "electronic_permittivity_tensor": [[3.74, 0, -0.02], [0, 3.79, 0], [-0.02, 0, 3.79]], "born_charges_e": [{"site": "Li1", "mean": 1.05, "tensor": [[0.94, -0.03, -0.09], [-0.08, 1.11, -0.07], [-0.14, -0.08, 1.11]]}, {"site": "Li2", "mean": 1.03, "tensor": [[0.97, 0, -0.09], [-0.05, 1.03, -0.12], [-0.11, -0.09, 1.09]]}, {"site": "Li3", "mean": 1.05, "tensor": [[1.13, 0.12, -0.04], [0.13, 1.01, 0.03], [-0.03, 0.05, 1.02]]}, {"site": "Li4", "mean": 1.03, "tensor": [[1.11, -0.12, -0.05], [-0.15, 0.94, -0.01], [-0.05, -0.06, 1.05]]}, {"site": "Li5", "mean": 1.03, "tensor": [[1.02, 0.06, 0.17], [0.01, 1.0, -0.03], [0.13, -0.05, 1.07]]}, {"site": "Li6", "mean": 1.07, "tensor": [[1.06, -0.02, 0.13], [-0.04, 1.22, -0.04], [0.09, -0.02, 0.94]]}, {"site": "P", "mean": 2.61, "tensor": [[2.53, -0.03, -0.09], [-0.04, 2.66, -0.05], [0.04, -0.02, 2.65]]}, {"site": "S1", "mean": -1.79, "tensor": [[-1.72, -0.05, 0.02], [-0.05, -1.79, 0.01], [0.02, 0.04, -1.85]]}, {"site": "S2", "mean": -1.48, "tensor": [[-2.02, -0.02, -0.43], [-0.04, -1.18, -0.07], [-0.45, -0.05, -1.24]]}, {"site": "S3", "mean": -1.48, "tensor": [[-1.36, -0.47, 0.17], [-0.47, -1.9, 0.31], [0.2, 0.31, -1.18]]}, {"site": "S4", "mean": -1.48, "tensor": [[-1.37, 0.49, 0.14], [0.47, -1.87, -0.32], [0.17, -0.32, -1.19]]}, {"site": "S5", "mean": -1.47, "tensor": [[-1.14, 0.06, 0.12], [0.07, -1.0, 0.03], [0.11, 0.01, -2.28]]}, {"site": "I", "mean": -1.18, "tensor": [[-1.13, 0.02, 0.02], [0.02, -1.22, -0.04], [0.04, -0.05, -1.19]]}], "infrared_active_frequencies_cm-1": [55, 55, 61, 64, 68, 75, 76, 82, 89, 89, 96, 98, 102, 104, 105, 127, 127, 129, 134, 144, 148, 151, 155, 157, 171, 179, 193, 198, 199, 204, 211, 220, 228, 228, 234, 243, 257, 268, 270, 278, 284, 287, 289, 293, 301, 309, 313, 327, 329, 336, 347, 352, 353, 361, 378, 388, 389, 399, 403, 418, 424, 429, 433, 435, 437, 453, 457, 485, 487, 550, 554, 557, 558, 560, 578], "permittivity_that_each_adds": [0.0, 0.02, 0.0, 0.0, 0.02, 0.16, 0.14, 0.07, 0.03, 0.0, 0.03, 0.05, 0.01, 0.0, 0.02, 0.03, 0.0, 0.07, 0.06, 0.06, 0.11, 0.14, 0.08, 0.07, 0.02, 0.04, 0.12, 0.0, 0.01, 0.13, 0.38, 0.03, 0.06, 0.02, 0.23, 0.2, 0.03, 0.01, 0.0, 0.03, 0.08, 0.05, 0.03, 0.0, 0.05, 0.08, 0.01, 0.0, 0.12, 0.01, 0.02, 0.26, 0.01, 0.2, 0.0, 0.0, 0.01, 0.01, 0.0, 0.0, 0.02, 0.0, 0.06, 0.05, 0.0, 0.03, 0.0, 0.0, 0.0, 0.0, 0.0, 0.08, 0.09, 0.09, 0.0], "other_optical_frequencies_cm-1": [], "highest_polar_longitudinal_frequency_cm-1": 587}, "structure": {"cell": {"a": 12.497, "b": 7.227, "c": 12.294, "beta": 109.38}, "sites": [["Li", "4a", 0.0223, -0.0108, 0.001], ["Li", "4a", 0, 0.4906, 0.5], ["Li", "4a", 0.194, 0.0618, 0.2673], ["Li", "4a", 0.1922, 0.4533, 0.2646], ["Li", "4a", 0.2048, 0.3162, 0.0106], ["Li", "4a", 0.4194, 0.2504, 0.6729], ["P", "4a", 0.4572, 0.2546, 0.2397], ["S", "4a", 0.0841, 0.2554, 0.1168], ["S", "4a", 0.1314, 0.2433, 0.8025], ["S", "4a", 0.3973, 0.0197, 0.2933], ["S", "4a", 0.3981, 0.4864, 0.2972], ["S", "4a", 0.405, 0.2591, 0.063], ["I", "4a", 0.2015, 0.266, 0.4827]], "relaxed_in": "r²SCAN", "starting_structure": "a calculated one from the Materials Project"}, "ground_state": {"method": "r²SCAN", "program": "dft", "energy_above_hull_meV_per_atom": 0, "magnetic_order": "none"}, "notes_on_the_results": {"notes": ["Of the 3.87 that the ions add to the mean permittivity, 0.38 comes from the vibration at 211 cm⁻¹ (kinetic energy 64% Li and 30% S). The lowest vibration that adds 0.1 or more is at 75 cm⁻¹ (59% I and 27% S), and adds 0.16. The polar vibrations' mean frequency, weighted by what each adds and taken over inverse squares, is 162 cm⁻¹. That leaves out those under 75 cm⁻¹, which together add only 0.04.", "The lowest optical vibration's kinetic energy is 80% I and 14% S, and the highest one's 59% P and 34% S.", "The remaining notes are on the crystal's structure and ground state.", "The competing phase LiI in space group P6_3mc has its ions in tetrahedra, and isn't the usual form, which is rock salt.", "Learned potentials relaxed some other structures of this formula and put them higher, and DFT didn't calculate them, so one may still be lower."]}, "run_times": {"this_property": ["r²SCAN DFPT Γ-point phonons, permittivity and Born charges with their ground state (26 atoms, 30 k-points, further k-points of its own for the field's response): 76 s on 16 vCPUs (AMD EPYC)."]}}